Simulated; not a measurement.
{"title": "Selective deposition: MoCl₅ [molybdenum pentachloride] on a layer of the inhibitor iPrOH [isopropanol] on bare Mo(110)", "layer": {"each_molecule_binds_by": "iPrOH → C₃H₇O* + ½ H₂", "molecules_in_the_full_cell": 6, "molecules_per_nm2": 3.9, "note": "The layer is taken as given here, whether or not it would form and last at a process's temperature."}, "notation": "A star marks what is bound to the surface, and an inhibitor's group is written as its formula in square brackets.", "series": [{"series": "Selective deposition: MoCl₅ [molybdenum pentachloride] on a layer of iPrOH [isopropanol] on each surface", "what_changes": "the surface"}, {"series": "Selective deposition: each precursor on a layer of iPrOH [isopropanol] on bare Mo(110)", "what_changes": "the precursor"}, {"series": "Selective deposition: MoCl₅ [molybdenum pentachloride] on a layer of each inhibitor on bare Mo(110)", "what_changes": "the inhibitor"}], "method": {"slab": "The slab was cut from the bulk crystal, with 4 atomic layers. The lowest 2 are held at the bulk's places. Its pattern was then repeated in a wider cell. Learned potentials proposed the layer's packing. For this record DFT relaxed all but the 44 held atoms of the slab's 154 (Mo₈₈C₁₈H₄₂O₆), in a periodic cell of 12.96 by 13.34 Å at 117° (1.54 nm²) that is 27.5 Å high. Those atoms and that height are the full layer's.", "dft": "Plane-wave PAW DFT, with a cutoff of 540 eV (around which the plane waves fade out), a 2×2 mesh of k-points shifted from Γ by 0.5 and 0.5 of a step, Gaussian smearing of 0.2 eV and a dipole correction. Each gas is one molecule in a box, at the same cutoff. Structures were converged on r²SCAN+rVV10's own forces, to 0.05 eV/Å, or at worst 0.1, unless a doubt says otherwise, by our optimiser, in which a learned potential only chooses the next point. Each energy is then a single point with a search for lower electronic states, magnetic ones included. The values in optB88-vdW and rev-vdW-DF2 are such single points on r²SCAN+rVV10's structures, and not those methods' own minima or saddles.", "search": "The structures were proposed by the potential PET-MAD (PET-MAD-S 1.6, learned from r²SCAN without spin), with D3(BJ) added. For binding, the whole precursor was dropped on the layer from up to 32 starts, and the lowest were briefly annealed with the layer. A reaction's own start counts as bound too, unless the potential's way in to it has a hump that would hinder it. A lower start behind such a hump is noted, or listed as a reaction if it binds by over 1.8 eV. Each search's energies count from the lowest, in DFT, of a few forms of the layer alone, among them any lower one that it had itself made. These reactions were searched, unless a note says otherwise: the sort that is fastest on the clean face and up to two others, at the roomiest places that the layer leaves, and the likeliest of a few sorts of attack on the inhibitor. For each, the precursor was lowered into the layer from up to 32 starts, held with its bonds half made, and annealed. The lowest structures were climbed to saddles, or scanned along those bonds. Where the top was low, the precursor was also drawn back out by stages, to look for a higher point on its way in. DFT then converged the best path's top and its products, but didn't follow the path between them. A saddle has a negative curvature in DFT along the reacting bonds, and may have soft unstable motions besides. Where none was reached, the top is a structure that springs held, without the springs' energy, which can lie above or below the true saddle. Where the way in has a top too, the values are for the one whose free energy at 500 K is estimated to be higher, and each rate takes whichever is higher by its own method and temperature. A second learned potential also annealed some of the best structures, and its structure is used where DFT found that clearly lower. A lower pose or path, or another reaction altogether, may exist.", "warnings": "The optimiser's points go through the program's interface for dynamics, which can warn of a trajectory's energy whenever the search jumps to an unrelated structure. A real change of electronic state at a given structure shows against its single point, and is then listed as a doubt.", "states": "All of these are r²SCAN+rVV10's, unless a key names another method. An atom's number is its place in the cell, and a bonded neighbour is any atom within about 1.3 times the sum of the covalent radii, which at a saddle can be a mere contact. Energies count from the surface before the step, with any arriving gas far away. The dipole is the whole cell's, and is positive where its positive end is on top. The room above a site is the mean distance to the inhibitors' nearest heavy atom from points 1.5, 3 and 4.5 Å above it, each counted up to 6 Å. Positions are those of the precursor and the atoms that hold it, with the vacuum along +z.", "rates": "Rates are by transition-state theory, from each named method's energies on r²SCAN+rVV10's structures, with a value for each temperature. The spread is the range of the methods' logarithms. rev-vdW-DF2 and optB88-vdW are close kin, so their agreement shows little. Gases are ideal, with their translation, rigid rotation, symmetry number and spin. Vibrations from the clean face are r²SCAN+rVV10's harmonic ones for the same sort of state without the inhibitor, so they leave out any entropy that crowding takes. Estimated vibrations come from a rule of ours, which turns a gas's rigid motions into soft vibrations and is fitted to calculated ones, so their prefactors are only typical ones. On 919 calculated states, most of them outside that fit, it misses the free energy's thermal part by 12% on average (about 13-fold in a rate at 280 °C), and by far more with bulky ligands, so it's shifted to match a like calculated state where there is one. Every site is taken to cover 0.2 nm², to match the calculated one, to ignore its neighbours and to trap each molecule that strikes it while it's empty. Desorption follows from that by detailed balance. “At once” marks a constant over kT/h, about 10¹³ s⁻¹, where this theory fails and no spread is given. A reaction's rate is how fast an unreacted site is converted for good, if that were its only reaction. A product can fall back until its by-product leaves, or until a further step uses it up, which is assumed to take a second. Only the time that a site spends unreacted is counted, so a rate can exceed that step's. A reaction with no barrier, whose product lies below the bound molecule, is taken straight from the gas, with no wait as that molecule, so its rate is an upper limit. The rate includes the wait for a molecule, so it can't exceed the collisions, and methods that all reach that limit may still differ on the barrier. Tunnelling, other conformers and a weakly bound molecule's free gliding are left out, so the spread isn't the whole error. These are single steps on an ideal face, and not rates of growth."}, "known_errors": ["This method's transition states missed our check against measurements: r²SCAN+rVV10 put 18 of 19, mostly of small molecules on silicon and metals, lower against the gas than experiments do, and was off by 0.38 eV on average (76% of their mean size, or 3.7 decades in a rate at 250 °C), and rev-vdW-DF2 by 0.30 eV (59%). A second check judged r²SCAN+rVV10's mean errors by pass marks that we fixed beforehand. Its measurements are mostly of small molecules, and its desorptions mostly of weakly bound ones, near 200 K. The 55 free-energy barriers to desorption from metals were 22% off, mostly too high, which passes, but is no better than guessing one value for all (rev-vdW-DF2 was 30% off, mostly too low, and misses). Without Au and Ag r²SCAN+rVV10's error is 32%, which would miss. The 31 on bare oxides and graphite were 18% off, which passes (rev-vdW-DF2 was 29% off, and misses). The 20 prefactors of desorption were 1.5 decades off, mostly too high, which only just passes, but is no better than guessing one value for all. The 16 free-energy barriers to a first reaction on metals were 26% off, mostly too low, which misses (rev-vdW-DF2 was 26% off, mostly too low, and misses). The 14 free-energy barriers to a layer's decomposition on metals were 51% off, mostly too high, which misses, and is no better than guessing one value for all (rev-vdW-DF2 was 50% off, and misses). The worst was four times too high, in a perfect layer that left its fragments no free site, and 3 more layers gave no value. The 10 chances that a precursor reacts at a collision were 4.2 decades off, too high in 8, which misses, and is no better than guessing one value for all (rev-vdW-DF2 was 4.0 decades off, too high in 8, and misses). About half of those references are our estimates from the dose that saturates a face, whereas the calculation is for its best site. The 12 chances that H₂ or CH₄ reacts at a collision with a metal were 1.6 decades off, too high in 12, which passes (rev-vdW-DF2 was 1.0 decades off, too high in 10, and passes). The 43 full layers' densities were 27% off, which misses. On metals the outcome was right for 42 of 43 molecules that react on heating, and 18 of 27 that leave whole, which misses. Another 5 of its slowest cases hadn't ended. No rate was checked for a precursor of Mo, Ru or Hf, on a native oxide, or for any precursor on a layer.", "The layer is one packing in a small periodic cell, on an ideal slab, and a missing molecule repeats in every cell. A real layer has a range of gaps, and boundaries and dirt, and can spread aside to make room. A co-reactant can also change it, as by hydrolysing a silane's remaining ligands. So these numbers don't say whether a real film grows. No barrier in a layer has been checked against a measurement.", "Forty cases on layers were searched again, from another seed and with twice the effort. In r²SCAN+rVV10, 76 bound states moved by 0.06 eV on average (5% of the binding), and three were lower by 0.2 to 0.9 eV. 126 reactions' tops moved by 0.15 eV (13% of their mean distance from the gas's level): 12 were lower by 0.2 to 1.3 eV, and 14 higher by 0.2 to 1.0. So the fastest rate at 250 °C moved over a hundredfold on 17 of 75 faces. Both searches share their potentials and their rules for sites, and can miss the same path.", "Outside the rates, energies are electronic ones, extrapolated to no smearing, with no zero-point, thermal or entropy terms and no spin–orbit coupling. They hold for this slab and coverage, and the slab's size wasn't varied for this case.", "These are calculated steps on ideal slabs, and no forecast of whether or where a film grows, even where the methods agree. A rule that we built on such steps called 22 of 50 published cases of selective deposition rightly (44%), where always saying “no selectivity” gets 25."], "on_the_full_layer": {"the_layer_alone": {"room_above_the_roomiest_site_Å": 2.3, "work_function_eV": 2.6, "dipole_e_Å": 1.92}, "binding": {"doubts": ["Some of these results are doubtful; see the notes after them."], "value": {"quantity": "adsorption energy of the whole precursor, which is negative where it binds", "eV": {"r²SCAN+rVV10": -4.96, "optB88-vdW": -4.27, "rev-vdW-DF2": -4.37}, "agreement": "The slab's 3 methods with dispersion agree on the sign, and span 0.69 eV, or 14% of r²SCAN+rVV10's value."}, "held_by": "bonding of its Mo to the face's Mo and bonding of its Cl to the face's Mo", "shortest_distances_Å": {"its Mo to the face's Mo": 2.57}, "height_of_its_Mo_above_the_undisturbed_layer's_highest_heavy_atom_Å": -1.6, "bader_charge_of_the_bound_molecule_e": -2.33, "notes_on_the_results": {"doubts": ["The search moved inhibitors by up to 3.9 Å across the face, and the energies include that. No barrier to those moves was calculated, so the layer may block more than this shows."]}}, "reactions": [{"sort": "scission of its Mo–Cl bond", "equation": "MoCl₅ → MoCl₄* + Cl*", "outcome": "DFT converged a saddle, which in the learned potential leads from the whole precursor to the products. That top lies below the bound precursor, so no barrier from there was found.", "doubts": ["Some of these results are doubtful; see the notes after them."], "values": [{"quantity": "energy of the saddle, from the layer and the gas apart", "eV": {"r²SCAN+rVV10": -5.04, "optB88-vdW": -4.36, "rev-vdW-DF2": -4.44}, "agreement": "The slab's 3 methods with dispersion agree on the sign, and span 0.68 eV, or 13% of r²SCAN+rVV10's value."}, {"quantity": "reaction energy with all the products on the surface, from the layer and the gas apart", "eV": {"r²SCAN+rVV10": -5.2, "optB88-vdW": -4.49, "rev-vdW-DF2": -4.58}, "agreement": "The slab's 3 methods with dispersion agree on the sign, and span 0.71 eV, or 14% of r²SCAN+rVV10's value."}], "states": [{"state": "the reaction's top", "energy_eV": -5.04, "lengths_Å": {"Mo155–Cl156": 3.11, "Mo155–Mo75": 2.64, "Cl156–Mo75": 3.61}, "height_of_its_Mo_above_the_undisturbed_layer's_highest_heavy_atom_Å": -1.6, "bonded_neighbours_Å": {"Mo75": "Cl157 2.56, 11 Mo at 2.61 to 3.28", "Mo155": "Cl159 2.42, Cl158 2.45, Cl160 2.58, Cl157 2.74, Mo80 2.53, Mo76 2.64, Mo75 2.64, Mo81 3.18", "Cl156": "Mo71 2.46, Mo76 2.69"}, "bader_charges_e": {"Mo75": 0.22, "Mo155": 0.84, "Cl156": -0.64}, "work_function_eV": 3.41, "dipole_e_Å": 1.22}, {"state": "the products on the surface", "energy_eV": -5.2, "lengths_Å": {"Mo155–Cl156": 3.61, "Mo155–Mo75": 2.58, "Cl156–Mo75": 3.95}, "height_of_its_Mo_above_the_undisturbed_layer's_highest_heavy_atom_Å": -1.7, "bonded_neighbours_Å": {"Mo75": "Cl157 2.57, 11 Mo at 2.57 to 3.29", "Mo155": "Cl159 2.41, Cl158 2.45, Cl160 2.63, Cl157 2.68, Mo80 2.50, Mo75 2.58, Mo76 2.61, Mo81 3.20", "Cl156": "Mo71 2.44, Mo72 2.58, Mo76 2.66"}, "bader_charges_e": {"Mo75": 0.2, "Mo155": 0.79, "Cl156": -0.65}, "work_function_eV": 3.38, "dipole_e_Å": 1.24}], "positions_Å": {"the reaction's top": "Mo67 6.09 6.54 12.73; Mo70 3.40 6.06 12.70; Mo71 8.03 1.67 12.59; Mo75 5.65 3.67 12.62; Mo76 5.43 1.07 12.68; Mo77 4.85 -1.67 12.64; Mo80 2.95 3.28 12.55; Mo81 2.81 0.55 12.54; Mo85 0.41 2.59 12.62; Mo155 4.28 2.52 14.56; Cl156 7.08 1.17 14.80; Cl157 4.89 5.18 14.55; Cl158 4.09 0.08 14.73; Cl159 4.48 2.85 16.94; Cl160 1.72 2.68 14.81"}, "notes_on_the_results": {"doubts": ["The search moved inhibitors by up to 3.8 Å across the face, and the energies include that. No barrier to those moves was calculated, so the layer may block more than this shows.", "Bonds that the equation doesn't show have changed in the reaction's top (Mo155–Cl157 parted), and its energy includes that."]}}], "not_searched": ["No further reaction was searched, since in the learned potential the precursor reacts freely with the face itself."], "note_on_the_rates": "The bound precursor hardly leaves at these temperatures, so its metal is taken up however slowly it then reacts.", "rates": {"celsius": [250, 400, 550], "gas_pressure_Pa": 10, "log10_collisions_with_a_site_per_second": [4.1, 4.1, 4.0], "the_whole_molecule": {"vibrations": "estimated", "entropy_of_adsorption_J_per_mol_K_at_400_C_and_1_bar": -195, "desorption": {"log10_prefactor_per_second_at_400_C": 18.1, "arrhenius_activation_energy_eV_at_400_C": {"r²SCAN+rVV10": 4.82, "rev-vdW-DF2": 4.23, "optB88-vdW": 4.13}, "log10_rate_constant_per_second": {"r²SCAN+rVV10": [-28.4, -18.1, -11.5], "rev-vdW-DF2": [-22.8, -13.6, -7.9], "optB88-vdW": [-21.7, -12.8, -7.2], "spread": [6.7, 5.3, 4.3]}}, "log10_share_of_sites_taken_if_it_did_not_react": {"r²SCAN+rVV10": [0.0, 0.0, 0.0], "rev-vdW-DF2": [0.0, 0.0, 0.0], "optB88-vdW": [0.0, 0.0, 0.0], "spread": [0.0, 0.0, 0.0]}}, "reactions": [{"equation": "MoCl₅ → MoCl₄* + Cl*", "note": "By r²SCAN+rVV10 at 250 °C its product mostly falls back, so its rate rests on the assumed further step, and would be higher if that is quicker.", "vibrations": "from the clean face and estimated", "over_its_transition_state_from_the_bound_molecule": {"log10_rate_constant_per_second": {"r²SCAN+rVV10": ["at once", "at once", "at once"], "rev-vdW-DF2": ["at once", "at once", 13.2], "optB88-vdW": ["at once", "at once", "at once"]}}, "log10_reverse_rate_constant_per_second": {"r²SCAN+rVV10": [11.1, 11.6, 11.9], "rev-vdW-DF2": [11.3, 11.7, 12.0], "optB88-vdW": [11.4, 11.8, 12.1], "spread": [0.3, 0.2, 0.2]}, "log10_rate_of_first_reaching_its_product_per_site_per_second": {"r²SCAN+rVV10": [4.1, 4.1, 4.0], "rev-vdW-DF2": [4.1, 4.1, 4.0], "optB88-vdW": [4.1, 4.1, 4.0], "spread": [0.0, 0.0, 0.0]}, "log10_rate_per_site_per_second": {"r²SCAN+rVV10": [2.3, 1.8, 1.4], "rev-vdW-DF2": [2.0, 1.6, 1.3], "optB88-vdW": [2.2, 1.7, 1.4], "spread": [0.3, 0.2, 0.1]}}]}}, "on_the_layer_with_one_molecule_missing": {"the_layer_alone": {"room_above_the_roomiest_site_Å": 3.5, "work_function_eV": 2.81, "dipole_e_Å": 1.75}, "binding": {"origin": "It was proposed on the full layer, and DFT began from that layer's structures less the missing molecule, since the search here had found nothing as low.", "doubts": ["Some of these results are doubtful; see the notes after them."], "value": {"quantity": "adsorption energy of the whole precursor, which is negative where it binds", "eV": {"r²SCAN+rVV10": -5.46, "optB88-vdW": -4.92, "rev-vdW-DF2": -4.98}, "agreement": "The slab's 3 methods with dispersion agree on the sign, and span 0.54 eV, or 10% of r²SCAN+rVV10's value."}, "held_by": "bonding of its Mo to the face's Mo and bonding of its Cl to the face's Mo", "shortest_distances_Å": {"its Mo to the face's Mo": 2.54}, "height_of_its_Mo_above_the_undisturbed_layer's_highest_heavy_atom_Å": -1.6, "bader_charge_of_the_bound_molecule_e": -2.25, "notes_on_the_results": {"doubts": ["The search moved inhibitors by up to 3.9 Å across the face, and the energies include that. No barrier to those moves was calculated, so the layer may block more than this shows."]}}, "reactions": [{"sort": "scission of its Mo–Cl bond", "equation": "MoCl₅ → MoCl₄* + Cl*, where the product has changes beyond this equation (1 more Cl parted from the Mo)", "outcome": "DFT converged a saddle. That top lies below the bound precursor, so no barrier from there was found.", "doubts": ["Some of these results are doubtful; see the notes after them."], "values": [{"quantity": "energy of the saddle, from the layer and the gas apart", "eV": {"r²SCAN+rVV10": -6.23, "optB88-vdW": -5.74, "rev-vdW-DF2": -5.73}, "agreement": "The slab's 3 methods with dispersion agree on the sign, and span 0.50 eV, or 8% of r²SCAN+rVV10's value."}, {"quantity": "reaction energy with all the products on the surface, from the layer and the gas apart", "eV": {"r²SCAN+rVV10": -6.75, "optB88-vdW": -6.13, "rev-vdW-DF2": -6.17}, "agreement": "The slab's 3 methods with dispersion agree on the sign, and span 0.62 eV, or 9% of r²SCAN+rVV10's value."}], "states": [{"state": "the reaction's top", "energy_eV": -6.23, "lengths_Å": {"Mo144–Cl146": 2.99, "Mo144–Mo79": 3.76, "Cl146–Mo74": 3.65}, "height_of_its_Mo_above_the_undisturbed_layer's_highest_heavy_atom_Å": -1.5, "bonded_neighbours_Å": {"Mo74": "O103 2.27, 10 Mo at 2.55 to 3.19", "Mo79": "10 Mo at 2.55 to 3.35, Cl145 2.61, Cl146 2.70", "Mo144": "Cl149 2.42, Cl147 2.54, Cl145 2.55, Cl148 2.61, Cl146 2.99, Mo84 2.54, Mo71 2.55, Mo88 2.89", "Cl146": "Mo88 2.49, Mo85 2.59, Mo79 2.70, Mo144 2.99"}, "bader_charges_e": {"Mo74": 0.18, "Mo79": 0.21, "Mo144": 0.93, "Cl146": -0.66}, "work_function_eV": 3.61, "dipole_e_Å": 1.04}, {"state": "the products on the surface", "energy_eV": -6.75, "lengths_Å": {"Mo144–Cl146": 3.68, "Mo144–Mo79": 3.27, "Cl146–Mo74": 2.46}, "height_of_its_Mo_above_the_undisturbed_layer's_highest_heavy_atom_Å": -1.7, "bonded_neighbours_Å": {"Mo74": "O103 2.36, Cl146 2.46, 10 Mo at 2.63 to 3.20", "Mo79": "Cl146 2.52, Cl145 2.55, 11 Mo at 2.70 to 3.27", "Mo144": "Cl149 2.42, Cl145 2.47, Cl148 2.51, Mo88 2.44, Mo84 2.58, Mo71 2.61, Mo79 3.27", "Cl146": "Mo74 2.46, Mo79 2.52, Mo85 2.59"}, "bader_charges_e": {"Mo74": 0.31, "Mo79": 0.32, "Mo144": 0.69, "Cl146": -0.63}, "work_function_eV": 3.59, "dipole_e_Å": 1.07}], "notes_on_the_results": {"doubts": ["Its saddle wasn't followed down to the reactants and the products.", "The search moved inhibitors by up to 1.8 Å across the face, and the energies include that. No barrier to those moves was calculated, so the layer may block more than this shows.", "Bonds that the equation doesn't show have changed in the products on the surface (Mo144–Cl147 parted), and its energy includes that."]}}, {"sort": "the reaction of a pose as DFT relaxed it", "equation": "MoCl₅ → its products* (Mo–Cl parted)", "outcome": "A pose that the learned potential had reached from the gas, with springs keeping the precursor whole, reacted as DFT relaxed it. No barrier before that pose was searched for.", "doubts": ["Some of these results are doubtful; see the notes after them."], "values": [{"quantity": "reaction energy with all the products on the surface, from the layer and the gas apart", "eV": {"r²SCAN+rVV10": -6.93, "optB88-vdW": -6.34, "rev-vdW-DF2": -6.36}, "agreement": "The slab's 3 methods with dispersion agree on the sign, and span 0.59 eV, or 9% of r²SCAN+rVV10's value."}], "states": [{"state": "the products on the surface", "energy_eV": -6.93, "height_of_its_Mo_above_the_undisturbed_layer's_highest_heavy_atom_Å": -1.6, "bonded_neighbours_Å": {"Mo144": "Cl149 2.43, Cl148 2.47, Cl147 2.62, Cl146 2.62, Cl145 2.71, Mo84 2.54, Mo79 2.58, Mo88 2.75"}, "bader_charges_e": {"Mo144": 0.91}, "work_function_eV": 3.62, "dipole_e_Å": 1.04}], "positions_Å": {"the products on the surface": "Mo71 -5.00 1.48 12.62; Mo74 0.79 5.47 12.74; Mo75 -7.22 3.72 12.64; Mo78 -1.59 7.54 12.60; Mo79 -1.89 4.80 12.56; Mo83 -4.28 7.12 12.71; Mo84 -4.62 4.35 12.59; Mo85 0.29 2.62 12.60; Mo88 -2.33 2.18 12.65; Mo144 -3.15 3.91 14.62; Cl145 -0.45 4.12 14.64; Cl146 -2.68 6.49 14.65; Cl147 -5.77 3.89 14.84; Cl148 -3.54 1.48 14.79; Cl149 -3.04 4.20 17.03"}, "notes_on_the_results": {"doubts": ["The search moved inhibitors by up to 1.7 Å across the face, and the energies include that. No barrier to those moves was calculated, so the layer may block more than this shows."]}}], "not_searched": ["No further reaction was searched, since in the learned potential the precursor reacts freely with the face itself."], "note_on_the_rates": "The bound precursor hardly leaves at these temperatures, so its metal is taken up however slowly it then reacts.", "rates": {"celsius": [250, 400, 550], "gas_pressure_Pa": 10, "log10_collisions_with_a_site_per_second": [4.1, 4.1, 4.0], "the_whole_molecule": {"vibrations": "estimated", "entropy_of_adsorption_J_per_mol_K_at_400_C_and_1_bar": -195, "desorption": {"log10_prefactor_per_second_at_400_C": 18.1, "arrhenius_activation_energy_eV_at_400_C": {"r²SCAN+rVV10": 5.32, "rev-vdW-DF2": 4.84, "optB88-vdW": 4.78}, "log10_rate_constant_per_second": {"r²SCAN+rVV10": [-33.3, -21.8, -14.6], "rev-vdW-DF2": [-28.6, -18.2, -11.6], "optB88-vdW": [-28.1, -17.8, -11.2], "spread": [5.2, 4.0, 3.4]}}, "log10_share_of_sites_taken_if_it_did_not_react": {"r²SCAN+rVV10": [0.0, 0.0, 0.0], "rev-vdW-DF2": [0.0, 0.0, 0.0], "optB88-vdW": [0.0, 0.0, 0.0], "spread": [0.0, 0.0, 0.0]}}, "reactions": [{"equation": "MoCl₅ → MoCl₄* + Cl*, where the product has changes beyond this equation (1 more Cl parted from the Mo)", "vibrations": "from the clean face and estimated", "over_its_transition_state_from_the_bound_molecule": {"log10_rate_constant_per_second": {"r²SCAN+rVV10": ["at once", "at once", "at once"], "rev-vdW-DF2": ["at once", "at once", "at once"], "optB88-vdW": ["at once", "at once", "at once"]}}, "log10_rate_per_site_per_second_if_it_were_the_only_reaction": {"r²SCAN+rVV10": [4.1, 4.1, 4.0], "rev-vdW-DF2": [4.1, 4.1, 4.0], "optB88-vdW": [4.1, 4.1, 4.0], "spread": [0.0, 0.0, 0.0]}}, {"equation": "MoCl₅ → its products* (Mo–Cl parted)", "note": "No barrier was found on the path to its product, so its rate is an upper limit.", "vibrations": "estimated", "log10_chance_that_a_colliding_molecule_reacts_before_it_leaves": {"r²SCAN+rVV10": [0.0, 0.0, 0.0], "rev-vdW-DF2": [0.0, 0.0, 0.0], "optB88-vdW": [0.0, 0.0, 0.0], "spread": [0.0, 0.0, 0.0]}, "log10_rate_per_site_per_second_if_it_were_the_only_reaction": {"r²SCAN+rVV10": [4.1, 4.1, 4.0], "rev-vdW-DF2": [4.1, 4.1, 4.0], "optB88-vdW": [4.1, 4.1, 4.0], "spread": [0.0, 0.0, 0.0]}}]}}, "run_times": ["annealing of the layer with the learned potential PET-MAD and D3(BJ), 2 runs (143 to 154 atoms): 364 to 398 s each on 16 vCPUs (AMD EPYC).", "search for the precursor's poses on the layer with the learned potential PET-MAD and D3(BJ), 2 runs (149 to 160 atoms): 719 to 912 s each on 16 vCPUs (AMD EPYC).", "search for the precursor's reaction in the layer with the learned potential PET-MAD and D3(BJ), 2 runs (149 to 160 atoms): 2,430 to 3,060 s each on 16 vCPUs (AMD EPYC, Intel Xeon).", "r²SCAN+rVV10 relaxation of a molecule in the DFT code, with the learned potential PET-MAD choosing the steps (6 atoms): 104 s on 8 vCPUs (AMD EPYC).", "r²SCAN+rVV10 single point of a molecule in the DFT code, with a search for lower electronic states (6 atoms): 59 s on 8 vCPUs (AMD EPYC).", "r²SCAN+rVV10 relaxation, with the learned potential PET-MAD choosing the steps, 10 runs (149 to 160 atoms): 438 to 1,829 s each on 32 vCPUs (AMD EPYC, Intel Xeon).", "anneals by molecular dynamics, and relaxations with a learned potential, and not DFT, 5 runs (149 to 160 atoms): 90 to 191 s each on one shared H100.", "r²SCAN+rVV10 single point, with a search for lower electronic states, 8 runs (149 to 160 atoms): 311 to 1,678 s each on 32 vCPUs (AMD EPYC, Intel Xeon).", "r²SCAN+rVV10 relaxation, with the learned potential PET-MAD choosing the steps, 4 runs (143 to 154 atoms): 90 to 456 s each on 16 vCPUs (AMD EPYC, Intel Xeon).", "r²SCAN+rVV10 single point, with a search for lower electronic states, 2 runs (143 to 154 atoms): 861 to 1,035 s each on 16 vCPUs (AMD EPYC).", "r²SCAN+rVV10 search for a saddle in the DFT code, with the learned potential PET-MAD choosing the steps, 3 runs (149 to 160 atoms): 2,334 to 4,505 s each on 32 vCPUs (AMD EPYC, Intel Xeon).", "rev-vdW-DF2 single point, with a search for lower electronic states, 9 runs (143 to 160 atoms): 452 to 2,662 s each on 16 vCPUs (AMD EPYC, Intel Xeon).", "optB88-vdW single point, with a search for lower electronic states, 9 runs (143 to 160 atoms): 442 to 1,762 s each on 16 vCPUs (AMD EPYC, Intel Xeon).", "rev-vdW-DF2 single point of a molecule in the DFT code, with a search for lower electronic states (6 atoms): 35 s on 8 vCPUs (AMD EPYC).", "optB88-vdW single point of a molecule in the DFT code, with a search for lower electronic states (6 atoms): 36 s on 8 vCPUs (AMD EPYC).", "rev-vdW-DF2 single point, with a search for lower electronic states (149 atoms): 279 s on 32 vCPUs (AMD EPYC).", "optB88-vdW single point, with a search for lower electronic states (149 atoms): 205 s on 32 vCPUs (AMD EPYC)."]}